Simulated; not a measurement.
{"property": "binding of a point defect to a dislocation", "host": "GaP", "host_structure": "zinc-blende", "dislocation": "perfect screw dislocation", "burgers_vector": "1/2⟨110⟩, 3.86 Å long", "line": "⟨110⟩", "form": "glide set, reconstructed with a double period, which in r²SCAN lies 0.04 eV/Å above the lowest form found", "defect": "Ga vacancy", "series": ["Substitutes for Ga, and its vacancy, at the perfect screw dislocation (glide set) in GaP, by defect", "Ga vacancy at the dislocations of GaP, by dislocation"], "definition": "The defect's energy in the perfect crystal less that at its best place found at the core, each over the same cell without it, so that a positive value means attraction. The defect is defined by the atoms added and removed, and may take any shape. The main value has the Fermi level at the middle of each method's own gap, and on each side the charge that HSE06 makes stable there, among those found. The cores' own bands keep their filling.", "cell": "A periodic cell of 576 atoms, 15.4 Å long along the line, has two straight dislocations of opposite sign. Each lies 19 Å from the nearest other, and the cell was strained to cancel its mean stress, except along the line. They were begun undissociated, and the cell is too small for widely split partials. One dislocation takes the defect.", "method": "Plane-wave PAW DFT in our DFT code, at 0 K, with no vibrations or spin–orbit coupling. Every run has a cutoff of 330 eV (the middle of its fade, and below the program's default for many elements) and Gaussian smearing of 0.01 eV. r²SCAN relaxed the structures, at its own lattice. The values in HSE06 and a dielectric-dependent r²SCAN hybrid (10.7% exact exchange, which is 1/ε∞ in r²SCAN) are single points on those. Each supercell's energy follows our DFT code's search for lower electronic states, magnetic ones included. The reference is a perfect supercell of 576 atoms with the same length along the line. Forces are under 0.02 eV/Å, at the k-point (¼, ¼, ¼). Charged cells have Kumagai and Oba's correction, with r²SCAN's static permittivity (a mean of 11.4), and the two cells are aligned by the potential at the atoms farthest from the cores. A charge counts only where our own test finds its carriers bound to the defect, and not spread through the cell or along a core. A carrier that only a hybrid's own relaxation would trap is missed.", "search": "At the core the learned potential PET-MAD made 63 relaxations, from unlike sites and from random leaps. At each charge of the main search another learned potential relaxed 43 starts. In 128 more in all, a neighbour had filled the vacancy. DFT relaxed 59 structures: the lowest of those and some sites picked for their strain or bonding, and at other charges its own lowest and some with a bond opened. The perfect crystal was searched likewise, with 22 in DFT.", "known_errors": "This kind of calculation missed its small check against measurements. In Si, r²SCAN binds neutral O 44% and neutral B 90% more strongly than measured, and neutral Au 53% more weakly, though measurements average over sites. A weaker check of sites, mostly against images of nitride alloys, passed with 9 of 10: in eight cases in GaN, AlN and diamond (four from one experiment) r²SCAN puts the solute on the observed side of the core, as its size alone would, and in GaN it picks the dislocation that gathers more Al, but not the one that gathers more Mg. Binding energies in other hosts, and the charge levels, are unchecked. In 15 repeats, a cell with 1.8 times the atoms changed r²SCAN's binding by 0.025 eV (3%) on average, and by up to 0.08 eV (20%) for a charged dopant in GaAs. In 5, a longer line changed it by 0.016 eV (1%) on average. In 29 random cases, two searches from different seeds, one twice as wide and neither with exchanges of atoms, gave main values within 0.05 eV in 25. For a vacancy and an interstitial in SiC they differed by 0.6 and 0.7 eV (19 and 66%). In 6 cases the energy at some charge differed by over 0.1 eV, so the other charges and the levels are less sure. On 67 bindings in 14 semiconductors, r²SCAN in VASP differed by 0.024 eV (2%) on average, and at most by 0.18 eV (43%), for Cu in InP. That leaves out five in which VASP ended in another spin state, and those in which it gave no value. In 58 tests of r²SCAN, PBEsol and RPBE on small cells, these settings gave forces within 0.5% of those at 600 eV with the default cores.", "doubts": ["Some of these results are doubtful; see the notes after them."], "charge": {"at_the_core": -1, "in_the_perfect_crystal": -2}, "binding_energy_eV": {"r²SCAN": 1.99, "HSE06": 2.28, "dielectric-dependent r²SCAN hybrid": 2.17}, "agreement": "All find attraction. They span 0.29 eV, or 14% of their mean size.", "by_charge": {"+3": {"r²SCAN at the core": "2 Ga + 1 P at 1.04–2.63 Å from the defect's middle, 0.0 μB, but not stable while the clean core is neutral, so the core itself may hold these carriers", "r²SCAN in the perfect crystal": "1 P + 3 Ga at 2.30–2.83 Å from the defect's middle, 0.0 μB"}, "+2": {"r²SCAN at the core": "a central Ga with 3 P + 2 Ga at 2.54–3.08 Å, 1.0 μB, but not stable while the clean core is neutral, so the core itself may hold these carriers", "r²SCAN in the perfect crystal": "1 P + 3 Ga at 2.32–2.56 Å from the defect's middle, 1.0 μB"}, "+1": {"r²SCAN at the core": "3 Ga + 1 P at 2.10–2.53 Å from the defect's middle, 0.0 μB", "r²SCAN in the perfect crystal": "2 Ga + 1 P at 1.96–2.37 Å from the defect's middle, 0.0 μB", "binding_eV": {"r²SCAN": 2.1, "HSE06": 2.13}}, "0": {"r²SCAN at the core": "3 Ga + 1 P at 1.84–2.55 Å from the defect's middle, 1.0 μB", "r²SCAN in the perfect crystal": "3 Ga + 1 P at 1.92–2.35 Å from the defect's middle, 1.0 μB", "binding_eV": {"r²SCAN": 2.29}}, "−1": {"r²SCAN at the core": "3 P at 2.02–2.52 Å from the defect's middle, 0.0 μB", "r²SCAN in the perfect crystal": "4 P at 2.20–2.24 Å from the defect's middle, 0.0 μB", "binding_eV": {"r²SCAN": 2.33, "HSE06": 2.67}}, "−2": {"r²SCAN at the core": "3 P at 1.93–2.35 Å from the defect's middle, 1.0 μB", "r²SCAN in the perfect crystal": "4 P at 2.15–2.33 Å from the defect's middle, 1.0 μB", "binding_eV": {"r²SCAN": 1.45}}, "−3": {"r²SCAN at the core": "2 P + 1 Ga at 1.98–2.54 Å from the defect's middle, 0.0 μB", "r²SCAN in the perfect crystal": "4 P at 2.14–2.15 Å from the defect's middle, 0.0 μB", "binding_eV": {"r²SCAN": 1.39, "HSE06": 1.44}}}, "charge_levels": {"about": "Transitions between the charges that count, in eV above the perfect crystal's valence edge, so with no shallow, hydrogen-like ones. HSE06 has only the charges that r²SCAN makes stable, or nearly so, in or near its gap, at the core or in the crystal. The core's are given only within the window in which the clean core stays neutral, as judged by the clean array's bands and by opening a bond to trap two carriers. Here it's narrowed by a deeper trap, which separate runs found by relaxing a guest's charged form without the guest.", "r²SCAN": {"crystal's_gap": 1.85, "in_the_perfect_crystal": {"+3/+1": 0.11, "+1/−2": 0.65, "−2/−3": 0.9}, "window": [0.16, 1.29], "at_the_core": {"+1/−1": 0.57, "−1/−3": 1.21}, "binding_eV_with_the_Fermi_level_at_the_window's_ends": [2.1, 1.39]}, "HSE06": {"crystal's_gap": 2.23, "in_the_perfect_crystal": {"+3/+1": 0.37, "+1/−2": 1.01, "−2/−3": 1.12}, "window": [0.4, 1.68], "at_the_core": {"+1/−1": 0.88, "−1/−3": 1.54}, "binding_eV_with_the_Fermi_level_at_the_window's_ends": [2.13, 1.44]}}, "by_place": {"about": "r²SCAN's binding at each unlike place that it relaxed, with the charge −3 there and in the perfect crystal. It leaves out 2 where the defect didn't hold that charge or the other dislocation changed, which may be lower. A vacancy that hopped has no volume here.", "columns": ["x from the core's middle (Å)", "y", "the clean site's volume (% over the crystal's)", "nearest atoms", "binding (eV)"], "rows": [[-0.6, 0.5, 8.3, "2 P + 1 Ga at 1.98–2.54 Å from the defect's middle", 1.39], [-0.2, 0.2, 8.3, "2 P + 1 Ga at 1.13–2.40 Å from the defect's middle", 1.33], [2.6, 0.5, 6.1, "4 P at 2.16–2.45 Å from the defect's middle", 1.04], [0.4, -2.6, 6.3, "4 P at 2.17–2.42 Å from the defect's middle", 1.02], [-1.1, 0.7, 8.1, "3 P + 1 Ga at 1.91–2.41 Å from the defect's middle", 0.98], [-1.0, 0.8, 8.3, "3 P + 1 Ga at 1.93–2.46 Å from the defect's middle", 0.95], [0.1, 0.0, null, "1 P + 2 Ga at 1.11–2.57 Å from the defect's middle", 0.84], [0.0, 0.0, null, "1 P + 2 Ga at 1.11–2.57 Å from the defect's middle", 0.82], [9.4, -8.9, 0.2, "4 P at 2.14–2.17 Å from the defect's middle", 0.05, "between the dislocations"]]}, "structures_in_r²SCAN": {"about": "Of the main states. Atoms are given in Å from the middle of the defect, with z along the line, and at the core y normal to {111}. The crystal's nearest neighbours are 2.36 Å apart.", "clean_core": {"period_ang": 7.71, "in_7.71_ang_of_line": {"rings_of_3_4_5_or_7_atoms": {"5": 4, "7": 8}, "atoms_without_their_four_usual_neighbours": {"Ga bonded to 1 Ga and 3 P": 2, "P bonded to 3 Ga and 1 P": 2}}, "shortest_and_longest_bonds_ang": {"Ga–P": [2.3, 2.52], "P–P": [2.3, 2.3], "Ga–Ga": [2.62, 2.62]}, "least_and_greatest_bond_angle_deg": [91, 127]}, "at_the_core": {"ang_from_the_core's_middle": 0.6, "clean_site's_Voronoi_volume_percent_over_the_crystal's": 8.1, "clean_site's_neighbours": {"Ga": 1, "P": 3}, "electron's_potential_energy_at_the_clean_site_over_the_far_atoms'_eV": 0.26, "nearest_atoms": "3 P at 2.02–2.52 Å from the defect's middle", "ang_off_its_site": 0.8, "host_atoms_that_moved_over_0.3_bonds": 3, "moment_added_to_the_cell_muB": 0.0, "charge_correction_eV": 0.06, "atoms": ["P 1.19 -1.47 0.71", "P -2.30 -0.33 0.22", "P -0.38 2.40 -0.65", "Ga 0.60 -2.25 -1.41", "Ga 3.06 0.03 0.38", "Ga -2.44 -2.63 0.58", "P 0.93 -0.84 -3.42", "Ga -1.49 3.37 1.21", "Ga 1.73 3.34 -1.00", "P 2.95 2.45 0.78", "Ga -0.65 0.55 3.83", "Ga -3.54 0.35 -1.73", "P -1.43 -3.48 -1.34", "Ga -3.71 0.32 1.90"]}, "in_the_perfect_crystal": {"nearest_atoms": "4 P at 2.15–2.33 Å from the defect's middle", "ang_off_its_site": 0.0, "host_atoms_that_moved_over_0.3_bonds": 0, "moment_added_to_the_cell_muB": 1.0, "charge_correction_eV": 0.26, "atoms": ["P 0.02 2.15 -0.04", "P -2.02 -0.74 -0.04", "P 1.04 -0.73 1.75", "P 1.09 -0.77 -1.91", "Ga -1.05 3.08 1.81", "Ga -3.26 -0.04 1.81", "Ga 0.06 -0.04 3.74", "Ga 3.23 -0.04 1.95", "Ga 1.11 -3.04 1.95", "Ga 2.12 3.13 0.00", "Ga -3.30 -0.04 -1.84", "Ga -2.25 -3.04 0.00", "Ga -1.06 3.13 -1.84", "Ga 1.08 -3.11 -1.89", "Ga 3.30 0.02 -1.89", "Ga -0.02 0.01 -3.82"]}}, "notes_on_the_results": {"doubts": ["This form of the core is metastable, and its atoms have moved, so part of the binding may be its own fall towards a lower form."]}, "run_times": ["r²SCAN relaxation of the host alone in the dipole's cell, with a search for lower electronic states, in our DFT code (576 atoms): 46 s on one H200.", "a search of a defect's sites and shapes, with the learned potential PET-MAD, 2 runs (576 atoms): 156 to 267 s each on 16 vCPUs (AMD EPYC).", "r²SCAN relaxation of the defect in the dipole's cell, with a search for lower electronic states, in our DFT code, 59 runs (575 atoms): 43 to 302 s each on one H100.", "relaxations with a learned potential, and not DFT, 23 runs (575 atoms): 3 to 15 s each on one shared H100.", "HSE06 single point of the defect in the dipole's cell, with a search for lower electronic states, in our DFT code, 4 runs (575 atoms): 88 to 100 s each on one H100.", "HSE06 single point of the host alone in the dipole's cell, with a search for lower electronic states, in our DFT code (576 atoms): 79 s on one H200.", "r²SCAN relaxation of carriers that the clean core traps, in the dipole's cell, with a search for lower electronic states, in our DFT code, 4 runs (576 atoms): 43 to 82 s each on one H200.", "HSE06 single point of carriers that the clean core traps, in the dipole's cell, with a search for lower electronic states, in our DFT code (576 atoms): 101 s on one H100.", "HSE06 single point of carriers that the clean core traps, in the dipole's cell, with a search for lower electronic states, in our DFT code, 2 runs (576 atoms): 78 to 92 s each on one H200.", "dielectric-dependent r²SCAN hybrid single point of the defect in the dipole's cell, with a search for lower electronic states, in our DFT code (575 atoms): 119 s on one H100.", "dielectric-dependent r²SCAN hybrid single point of the host alone in the dipole's cell, with a search for lower electronic states, in our DFT code (576 atoms): 114 s on one H200.", "r²SCAN relaxation of the host alone in the perfect supercell, with a search for lower electronic states, in our DFT code (576 atoms): 35 s on one H200.", "r²SCAN relaxation of the defect in the perfect supercell, with a search for lower electronic states, in our DFT code, 22 runs (575 atoms): 43 to 297 s each on one H100.", "HSE06 single point of the defect in the perfect supercell, with a search for lower electronic states, in our DFT code, 5 runs (575 atoms): 87 to 127 s each on one H100.", "HSE06 single point of the host alone in the perfect supercell, with a search for lower electronic states, in our DFT code (576 atoms): 79 s on one H200.", "dielectric-dependent r²SCAN hybrid single point of the defect in the perfect supercell, with a search for lower electronic states, in our DFT code (575 atoms): 131 s on one H100.", "dielectric-dependent r²SCAN hybrid single point of the host alone in the perfect supercell, with a search for lower electronic states, in our DFT code (576 atoms): 112 s on one H200."]}